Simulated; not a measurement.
{"formula": "Rh2ZnGa", "space_group": "Fm-3m", "property": "plasma frequency and Fermi velocity", "method": {"name": "r²SCAN", "program": "The DFT code and BoltzTraP2 26.3.1", "known_error": "In our tests on 28 metals, its plasma frequencies missed the measured ones by 13% in the median and were mostly too high, most of all in the magnets Fe and FeSn, at 1.7 and 2.6 times the measured."}, "notes": ["BoltzTraP2 interpolated the bands from 145 irreducible k-points. The sums over the Fermi surface are at 300 K, without spin–orbit coupling. The plasma frequency is Drude's, unscreened. All electrons are taken to have one mean free path λ, which isn't calculated. Correlations that make electrons heavier are left out."], "values": {"plasma_frequency_eV": 6.09, "rms_fermi_velocity_1e5_m_per_s": 8.34, "resistivity_times_mean_free_path_1e-16_ohm_m2": 11.7}, "structure": {"cell": {"a": 5.975}, "sites": [["Rh", "8c", 0.25, 0.25, 0.25], ["Zn", "4a", 0, 0, 0], ["Ga", "4b", 0.5, 0.5, 0.5]], "relaxed_in": "r²SCAN", "starting_structure": "a calculated one from the Open Quantum Materials Database"}, "ground_state": {"method": "r²SCAN", "program": "dft", "energy_above_hull_meV_per_atom": 0, "magnetic_order": "none"}, "notes_on_the_results": {"notes": ["On their own k-mesh, these sums have 0.27 states per eV and atom at the Fermi level."]}, "run_times": {"this_property": ["r²SCAN single point with band energies, 3 runs (4 atoms, 9×9×9 k-mesh): from 7 s (bands at 56 k-points) to 13 s (bands at 320 k-points) on 4 vCPUs (AMD EPYC), summing to 27 s.", "BoltzTraP2, band interpolation and Boltzmann transport, 2 runs (4 atoms, 4 bands): 7 s (56 irreducible k-points) and 8 s (145 irreducible k-points) on 4 vCPUs (Intel Xeon).", "Together these used 2.8 vCPU-minutes."]}}